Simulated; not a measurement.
{"formula": "Sc4Co5Al", "space_group": "P4/mmm", "property": "magnetocrystalline anisotropy and orbital moments", "method": {"name": "r²SCAN with spin–orbit coupling, in the projected form, by second variation, summed by tetrahedra", "program": "dft", "known_error": "On 20 ferromagnetic metals in our tests, given their measured structures and orders, it had the measured easy direction for 16 and the anisotropy constant within a factor of two for 10, but another order can reverse its sign. r²SCAN has no unique form for spins that can tilt. On 60 random magnets with small cells, in the DFT code but with smearing, older PAW data and coarser k-meshes, the spin–orbit part in its multicollinear form, which we trust less, differed from the projected form's by a median of 21%, and had the other sign for 6. In the projected form, second variation came within 10% of self-consistent runs for 56 of the 58 of those that had both."}, "notes": ["The anisotropy is for 0 K, and includes the dipolar energy. We haven't tested the orbital moments against measurements.", "The remaining notes are on the crystal's structure and ground state.", "r²SCAN puts the magnetic metals Cr, Fe and Co too low in energy beside many of their compounds, so one that has been made can seem unstable, most of all where that element is among its competing phases.", "r²SCAN can give a metal moments that are too large, or that the real one lacks, and can choose the wrong order."], "structure": {"cell": {"a": 3.112, "c": 15.163}, "sites": [["Sc", "2g", 0, 0, 0.1029], ["Sc", "2g", 0, 0, 0.3085], ["Co", "1c", 0.5, 0.5, 0], ["Co", "2h", 0.5, 0.5, 0.2052], ["Co", "2h", 0.5, 0.5, 0.4141], ["Al", "1b", 0, 0, 0.5]], "relaxed_in": "r²SCAN", "starting_structure": "a calculated one from the Alexandria database"}, "values": {"anisotropy_constant_MJ_per_m3": -0.24, "anisotropy_energy_meV_per_magnetic_atom": -0.043, "easy_plane_at_right_angles_to": "c", "direction_is_clear_of_the_k_point_error": true, "orbital_moments_μB": {"spins along c": {"Sc2": -0.009, "Co1": 0.039, "Co2": 0.038, "Co3": 0.038}, "spins along a": {"Sc2": -0.01, "Co1": 0.044, "Co2": 0.04, "Co3": 0.043}}}, "ground_state": {"method": "r²SCAN", "program": "dft", "energy_above_hull_meV_per_atom": 36, "magnetic_order": "antiferromagnetic", "kind_of_order_is_decided_in_this_method": false}, "notes_on_the_results": {"notes": ["In the calculated order, spins are opposed in all of the Co3–Co3 pairs at 2.61 Å and in none of the Co1–Co1 pairs at 3.11 Å. An element's sites are numbered as they come in the structure. The real crystal's pattern can be another.", "Spin–orbit coupling is added to the collinear state by second variation. In r²SCAN the spin moments within atomic spheres are Sc2 ±0.31, Co1 ±1.15, Co2 ±1.14, Co3 ±1.13 μB. The magnetic atoms are taken to be those of Co1, Co2 and Co3.", "The spins lie in the plane at right angles to c. Along c they cost 0.043 meV per magnetic atom more, so K = −0.236 MJ/m³, to within about 0.007 from the k-points and how they are summed.", "In meV per magnetic atom, the energy along a less that along c is made of −0.0355 from spin–orbit coupling in second variation with smearing, −0.0022 from removing the smearing and −0.0056 from the dipolar fields between the atoms (without a sample's shape). Half the change in each element's spin–orbit energy is Sc +0.0142, Co −0.0498, Al +0.0004. That splits what two elements cause together equally between them, and would add up to the first part if second order were exact.", "Orbital moments are means over a site's atoms, projected on orthogonalised (Löwdin) atomic orbitals, in second variation, and positive where parallel to the atom's spin.", "The dipolar part is summed over the spin density of the run without spin–orbit coupling. It leaves out each atom's field on itself, taking an atom to be all the points that lie nearest to it. With touching spheres as the atoms, it would be −0.0043 meV per magnetic atom, in place of −0.0056.", "In its projected form, r²SCAN sees the spin density only along the direction that is being tested, so a tilt of the spins away from that direction has no exchange field.", "The finest k-mesh has 1,296 points. The directions' energies are summed on it by tetrahedra, which have no smearing but converge more slowly with the k-mesh. The density, the spin and orbital moments and the elements' shares have a Gaussian smearing of 0.1 eV. The PAW data and the cutoff, of 561 eV, are the defaults of the DFT code."]}, "run_times": {"this_property": ["r²SCAN single point (20 atoms, 162 k-points, spin-polarised): 23 s on 8 vCPUs (Intel Xeon).", "NumPy and SciPy, dipolar sum over the spin density: 6 s on 8 vCPUs (Intel Xeon).", "r²SCAN single point with force-theorem magnetic anisotropy, continued from the converged state, 2 runs (20 atoms, 162 k-points, spin-polarised): 81 s and 4.0 min (1,296-point k-mesh for the non-self-consistent bands) on 8 vCPUs (Intel Xeon).", "Together these used 47 vCPU-minutes."]}}